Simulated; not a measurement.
{"material": "amorphous SiO₂/largely crystalline HfO₂ with an oxide layer of 75% W and 25% Na", "family": "dipole layers between amorphous silica and largely crystalline hafnia", "design": {"dopant": "W", "codopant": "Na", "share": 25}, "added_cations_1e14_per_cm2": {"Na": 1.81, "W": 5.44}, "method": "Learned potentials made this structure. NEP89 quenched the two films, and PET-MAD relaxed them, and then, with every mass set to 25 u, melted the middle of the stack at 5000 K, held it at 3200 K for 4.5 ps, cooled it to 1400 K in 9 ps and then to 100 K, and relaxed it. r²SCAN at 500 eV (PAW, Γ point, dipole correction) then relaxed it for up to 12 steps, towards 0.12 eV/Å. Atoms tagged 0 stayed where the potentials put them, and those tagged 2 moved as one body. The undoped stacks' and crystalline oxides' values were calculated beforehand in the DFT code, with the same PAW files. A threshold shift is the vacuum step of a blank, which is the same stack with a layer of HfO₂, less this stack's.", "check_against_measurements": "This method missed its check: for six elements, differences between mean shifts were 0.32 V off, where 0.25 was allowed and predicting no change gives 0.44. That supports a large change's direction, and not its size. The other quantities are unchecked. No measured shift was compared for Na. No measured shift was compared for W.", "limits": "There is no silicon channel, gate metal or fixed charge, and the layer was put at the interface by hand. The potentials have no explicit long-range electrostatics. PET-MAD's energies favour large dipoles more than r²SCAN's do, so it probably exaggerates differences between layers. The slab's free faces can set its gap. The melt's height is fixed by an assumed volume for each oxide, which the added thickness mostly repeats.", "note": "This is one small glass. Its step scatters from glass to glass by 0.6 to 1.2 V, depending on the layer, so only the mean of many is a prediction. A state's shares are as the DFT code divides it among the atoms, and another division would give other shares.", "zero_of_the_shifts": "The blank only adds HfO₂ to HfO₂, which should shift nothing, yet its vacuum step lies 0.26 ± 0.05 V from that of the stack with no layer, for an unknown cause. So the zero of these shifts is unsure by about that much, and those from the blank were mostly more negative than the measured ones.", "threshold_shift_of_all_cells_V": {"mean": -0.614, "standard_error": 0.08, "cells": 126, "mean_from_the_stack_with_no_layer": -0.355}, "r2SCAN": {"vacuum_step_hafnia_less_silica_eV": -0.349, "slab_gap_eV": 2.979, "highest_filled_state_shares": {"Si": 0.0, "O": 0.95, "Hf": 0.05, "W": 0.0, "Na": 0.0}, "lowest_empty_state_shares": {"Si": 0.0, "O": 0.36, "Hf": 0.06, "W": 0.58, "Na": 0.0}, "threshold_shift_V": -1.024, "largest_force_left_eV_per_angstrom": 0.385, "dopants": {"Na": {"effective_coordination_number": 4.0, "oxygen_bond_angstrom": 2.309, "share_of_its_oxygens_on_Si": 0.38, "share_of_its_oxygens_on_Hf": 0.38}, "W": {"effective_coordination_number": 4.57, "oxygen_bond_angstrom": 1.837, "share_of_its_oxygens_on_Si": 0.04, "share_of_its_oxygens_on_Hf": 0.71}}, "Si_O_Si_bridges": 47, "oxygens_on_one_Si": 2, "O_O_bonds": 0}, "structure_from_the_learned_potentials": {"cell_angstrom": [10.5, 10.5, 30.0], "elements": "Si Si Si O Si O Si O O O O Si Si Si Si O O Si O Si Si O O Si O Si O O Si O O Si O Si O Si Si O Si Si Si O O O O O O O O Si O O O O Si O O O O O O O O O O O O O O O O O O Hf Hf O O O O O O O O O Hf O O O O O O O O Hf O O O Hf O Hf O O Hf O Hf Hf Hf O O O Hf O O Hf Hf O O Hf O O Hf Hf O O O Hf Hf O O Hf Hf O Hf O O O O Hf Hf O O Hf O O W W O O O O O O Na O O O O O O W O W O O W O O W O Na O", "tags": "101111000111011101011101101001101000010001110000010101001001000001010111211112112111222122212111221211221122222222112222112121111211212112121221111111111111111111111111111", "positions_angstrom": [[2.723, 6.387, 11.323], [4.583, 10.281, 6.141], [5.432, 5.722, 11.086], [1.56, 10.329, 11.632], [8.759, 9.203, 13.148], [7.455, 3.696, 10.066], [7.96, 3.932, 8.527], [3.571, 0.845, 5.383], [2.392, 4.998, 7.645], [0.41, 3.523, 12.83], [5.737, 6.601, 9.743], [8.212, 6.424, 11.764], [2.43, 1.911, 5.9], [2.084, 1.208, 11.04], [5.904, 2.935, 10.103], [3.098, 0.732, 9.905], [4.439, 0.126, 7.744], [1.533, 3.424, 11.729], [9.932, 1.533, 7.399], [9.322, 3.788, 12.912], [7.997, 1.277, 11.327], [4.205, 6.326, 11.967], [4.771, 2.489, 8.922], [0.846, 8.879, 11.688], [5.081, 4.128, 10.868], [3.667, 1.329, 8.546], [3.055, 6.586, 9.752], [2.744, 3.464, 5.472], [8.448, 7.494, 6.698], [8.171, 7.794, 12.602], [2.707, 2.288, 12.162], [3.612, 7.319, 6.428], [2.067, 4.906, 11.464], [7.721, 10.218, 5.96], [0.664, 5.128, 5.779], [2.115, 6.365, 8.477], [6.062, 6.389, 8.167], [8.616, 2.521, 12.169], [2.249, 4.91, 6.02], [8.604, 1.15, 8.253], [9.87, 1.815, 5.796], [1.056, 2.4, 10.508], [0.036, 8.599, 10.295], [8.673, 6.722, 10.223], [9.361, 3.34, 5.458], [0.924, 1.578, 5.331], [7.606, 2.42, 8.068], [9.434, 7.773, 7.976], [8.337, 8.736, 5.658], [9.939, 7.358, 9.431], [4.711, 6.505, 7.306], [6.4, 1.619, 10.964], [7.852, 10.403, 7.572], [8.132, 10.441, 12.263], [9.651, 4.77, 6.202], [9.295, 4.494, 7.774], [0.628, 6.301, 9.133], [6.132, 10.405, 5.614], [3.072, 6.178, 5.372], [9.2, 5.248, 12.217], [4.128, 8.732, 5.842], [7.008, 7.414, 7.392], [8.808, 6.131, 5.868], [6.715, 4.896, 8.156], [2.352, 7.602, 7.438], [10.352, 9.065, 12.925], [8.712, 0.802, 5.216], [1.856, 7.619, 11.903], [2.51, 1.845, 7.527], [8.763, 0.974, 9.878], [6.742, 5.816, 11.993], [3.259, 2.226, 15.782], [8.641, 1.624, 24.71], [0.321, 8.363, 19.136], [3.23, 10.386, 20.658], [10.089, 8.899, 17.114], [2.156, 8.813, 19.911], [8.61, 3.375, 22.756], [7.945, 9.121, 18.511], [7.927, 7.257, 16.477], [0.956, 8.61, 24.784], [1.375, 6.369, 20.298], [3.945, 6.422, 18.856], [7.289, 8.732, 20.963], [4.765, 5.112, 23.24], [8.644, 8.616, 24.72], [8.608, 10.363, 22.764], [5.343, 8.164, 17.448], [5.885, 3.365, 22.944], [3.395, 1.616, 24.722], [8.613, 6.874, 22.755], [4.725, 1.394, 21.09], [0.64, 6.868, 22.955], [0.694, 1.823, 19.185], [5.355, 6.366, 15.368], [9.413, 6.762, 19.099], [3.396, 8.607, 24.71], [7.354, 6.865, 24.336], [7.225, 5.081, 20.905], [10.021, 5.12, 23.242], [1.872, 10.186, 15.501], [9.766, 5.057, 21.05], [7.349, 3.37, 24.336], [3.361, 6.846, 22.762], [6.044, 8.878, 19.336], [8.18, 6.878, 20.679], [10.021, 8.615, 23.253], [3.355, 10.369, 22.766], [3.356, 3.356, 22.756], [3.394, 5.103, 24.716], [10.021, 1.618, 23.248], [0.954, 1.618, 24.779], [0.951, 5.118, 24.774], [7.352, 10.367, 24.344], [9.623, 3.025, 16.064], [5.38, 1.9, 17.54], [0.633, 3.368, 22.958], [2.105, 10.363, 24.354], [6.205, 8.613, 24.768], [0.634, 10.365, 22.97], [3.202, 6.956, 20.615], [0.31, 5.186, 19.113], [6.2, 5.116, 24.766], [9.834, 8.509, 21.016], [8.641, 5.124, 24.707], [8.508, 3.474, 20.701], [3.474, 3.334, 17.548], [6.994, 0.6, 19.773], [0.033, 4.772, 16.798], [2.104, 6.86, 24.347], [8.71, 10.245, 20.587], [10.311, 10.379, 19.31], [4.764, 1.617, 23.246], [6.499, 6.875, 19.407], [6.202, 1.623, 24.769], [1.886, 1.27, 20.637], [4.531, 8.596, 21.015], [4.772, 8.611, 23.244], [5.59, 5.017, 19.579], [5.88, 10.366, 22.96], [5.09, 4.831, 17.457], [2.105, 3.364, 24.345], [5.886, 6.862, 22.946], [4.346, 3.222, 19.406], [1.714, 1.267, 16.108], [8.376, 8.904, 16.627], [5.914, 2.057, 14.731], [9.484, 1.636, 21.064], [2.935, 7.291, 16.243], [6.942, 10.336, 16.554], [1.789, 3.788, 18.68], [2.729, 4.752, 16.164], [7.261, 5.254, 15.524], [7.696, 3.118, 16.878], [0.056, 1.549, 17.209], [0.767, 6.497, 14.696], [9.746, 3.371, 19.101], [8.874, 3.982, 14.438], [4.613, 10.44, 19.096], [5.51, 1.692, 19.404], [2.388, 1.422, 17.956], [1.394, 6.007, 16.202], [8.516, 9.275, 14.748], [6.789, 3.088, 19.599], [6.94, 1.619, 16.052], [4.463, 5.371, 21.136], [1.064, 6.831, 17.84], [4.528, 6.684, 16.862], [0.706, 2.278, 14.969], [4.126, 2.874, 13.786], [8.517, 1.421, 15.229]]}, "structure_after_r2SCAN": {"cell_angstrom": [10.5, 10.5, 30.0], "elements": "Si Si Si O Si O Si O O O O Si Si Si Si O O Si O Si Si O O Si O Si O O Si O O Si O Si O Si Si O Si Si Si O O O O O O O O Si O O O O Si O O O O O O O O O O O O O O O O O O Hf Hf O O O O O O O O O Hf O O O O O O O O Hf O O O Hf O Hf O O Hf O Hf Hf Hf O O O Hf O O Hf Hf O O Hf O O Hf Hf O O O Hf Hf O O Hf Hf O Hf O O O O Hf Hf O O Hf O O W W O O O O O O Na O O O O O O W O W O O W O O W O Na O", "tags": "101111000111011101011101101001101000010001110000010101001001000001010111211112112111222122212111221211221122222222112222112121111211212112121221111111111111111111111111111", "positions_angstrom": [[2.693, 6.365, 11.353], [4.583, 10.281, 6.141], [5.408, 5.698, 11.069], [1.554, 10.316, 11.624], [8.706, 9.102, 13.113], [7.457, 3.699, 10.066], [7.96, 3.932, 8.527], [3.571, 0.845, 5.383], [2.392, 4.998, 7.645], [0.412, 3.468, 13.004], [5.731, 6.6, 9.746], [8.244, 6.298, 11.718], [2.43, 1.911, 5.9], [2.075, 1.226, 11.091], [5.914, 2.912, 10.101], [3.072, 0.79, 9.919], [4.439, 0.126, 7.744], [1.485, 3.407, 11.829], [9.932, 1.533, 7.399], [9.289, 3.621, 12.916], [7.993, 1.157, 11.289], [4.191, 6.299, 11.968], [4.771, 2.489, 8.922], [0.813, 8.877, 11.693], [5.079, 4.115, 10.835], [3.667, 1.329, 8.546], [3.031, 6.541, 9.777], [2.744, 3.464, 5.472], [8.448, 7.494, 6.698], [8.243, 7.669, 12.52], [2.678, 2.292, 12.235], [3.612, 7.319, 6.428], [2.0, 4.904, 11.555], [7.721, 10.218, 5.96], [0.664, 5.128, 5.779], [2.115, 6.365, 8.477], [6.062, 6.389, 8.167], [8.73, 2.365, 12.063], [2.249, 4.91, 6.02], [8.604, 1.15, 8.253], [9.87, 1.815, 5.796], [1.004, 2.406, 10.597], [0.003, 8.563, 10.307], [8.703, 6.588, 10.178], [9.361, 3.34, 5.458], [0.924, 1.578, 5.331], [7.606, 2.42, 8.068], [9.434, 7.773, 7.976], [8.337, 8.736, 5.658], [9.934, 7.33, 9.424], [4.711, 6.505, 7.306], [6.421, 1.586, 10.928], [7.852, 10.403, 7.572], [8.056, 10.293, 12.182], [9.651, 4.77, 6.202], [9.295, 4.494, 7.774], [0.627, 6.29, 9.11], [6.132, 10.405, 5.614], [3.072, 6.178, 5.372], [9.154, 5.073, 12.185], [4.128, 8.732, 5.842], [7.008, 7.414, 7.392], [8.808, 6.131, 5.868], [6.715, 4.896, 8.156], [2.352, 7.602, 7.438], [10.309, 9.075, 12.916], [8.712, 0.802, 5.216], [1.836, 7.617, 11.909], [2.51, 1.845, 7.527], [8.771, 0.894, 9.847], [6.728, 5.776, 11.988], [2.459, 1.46, 15.687], [7.938, 0.822, 24.633], [-0.367, 7.616, 19.038], [2.572, 9.574, 20.576], [9.436, 8.135, 17.07], [1.441, 8.0, 19.888], [7.907, 2.572, 22.678], [7.031, 8.395, 18.121], [7.333, 6.816, 15.814], [0.253, 7.808, 24.706], [0.778, 5.428, 20.279], [3.5, 5.984, 18.795], [6.593, 7.903, 20.675], [4.062, 4.31, 23.163], [7.941, 7.814, 24.642], [7.905, 9.561, 22.686], [4.832, 7.295, 17.059], [5.182, 2.563, 22.866], [2.692, 0.814, 24.645], [7.91, 6.072, 22.677], [4.077, 0.56, 20.995], [-0.063, 6.066, 22.877], [-0.069, 0.997, 19.058], [4.64, 5.306, 15.161], [8.786, 6.012, 19.008], [2.693, 7.805, 24.633], [6.651, 6.063, 24.259], [6.516, 4.286, 20.889], [9.318, 4.318, 23.164], [1.076, 9.429, 15.39], [9.029, 4.29, 20.966], [6.646, 2.568, 24.259], [2.658, 6.044, 22.685], [5.272, 7.827, 19.093], [7.54, 6.045, 20.588], [9.318, 7.813, 23.176], [2.652, 9.567, 22.688], [2.653, 2.554, 22.679], [2.691, 4.301, 24.639], [9.318, 0.816, 23.171], [0.251, 0.816, 24.701], [0.248, 4.316, 24.697], [6.649, 9.565, 24.267], [8.849, 2.4, 15.872], [4.707, 1.09, 17.433], [-0.07, 2.566, 22.88], [1.402, 9.561, 24.276], [5.502, 7.811, 24.69], [-0.069, 9.563, 22.893], [2.536, 6.176, 20.551], [-0.371, 4.385, 19.074], [5.497, 4.314, 24.688], [9.134, 7.73, 20.936], [7.938, 4.322, 24.63], [7.782, 2.667, 20.625], [2.706, 2.473, 17.495], [6.407, -0.062, 19.683], [-0.672, 4.071, 16.794], [1.401, 6.057, 24.27], [7.984, 9.47, 20.543], [9.508, 9.601, 19.189], [4.061, 0.815, 23.168], [6.0, 5.928, 19.161], [5.499, 0.82, 24.692], [1.19, 0.419, 20.456], [3.852, 7.802, 20.97], [4.069, 7.809, 23.166], [4.925, 4.193, 19.517], [5.177, 9.564, 22.882], [4.219, 4.04, 17.448], [1.402, 2.562, 24.267], [5.183, 6.06, 22.868], [3.646, 2.351, 19.309], [0.897, 0.534, 15.931], [7.794, 8.358, 16.388], [4.987, 1.606, 14.689], [8.8, 0.844, 21.011], [2.324, 6.458, 16.142], [6.334, 9.761, 16.12], [1.087, 2.991, 18.589], [1.969, 3.934, 16.044], [6.791, 5.16, 14.474], [7.022, 2.388, 16.838], [-0.746, 0.902, 17.035], [0.08, 5.864, 14.713], [9.049, 2.586, 19.064], [8.559, 3.711, 14.328], [3.976, 9.589, 18.987], [4.847, 0.85, 19.292], [1.571, 0.599, 17.806], [0.691, 5.249, 16.183], [8.364, 9.09, 14.679], [6.067, 2.349, 19.508], [6.157, 1.061, 15.841], [3.764, 4.563, 21.023], [0.499, 6.084, 17.834], [3.916, 5.817, 16.677], [-0.117, 1.494, 14.756], [3.412, 3.106, 14.295], [7.636, 1.14, 14.798]]}, "run_times": ["melt and quench of 2 cells with the learned potential PET-MAD, 64 runs (171 atoms): 2,325 to 6,696 s each on 4 vCPUs (AMD EPYC, Intel Xeon).", "r²SCAN relaxation, 127 runs (171 atoms): 141 to 1,203 s each on 16 vCPUs (AMD EPYC, Intel Xeon).", "HSE06 single point, 4 runs (171 atoms): 728 to 1,085 s each on 16 vCPUs (AMD EPYC, Intel Xeon)."]}